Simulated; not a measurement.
{"material": "amorphous Ga₀.₈La₀.₂O₁.₅ on GaN", "family": "amorphous insulators on GaN and silicon carbide", "design": {"channel": "GaN", "host": "Ga", "guest": "La", "share": 0.2, "nitrogen": 0}, "what": "one cell of amorphous Ga₀.₈La₀.₂O₁.₅", "formula": "Ga37La9O69", "method": "Quenched from the melt with the learned potential PET-MAD, which also gave the vibrations, and relaxed with its cell in r²SCAN (our DFT code). The gap with vibrations is from one snapshot, so its difference from the gap at rest is noisy. A gap is at Γ. It passes over one filled level for every 20 anions, and up to as many empty ones that are spread over fewer than ten atoms. The optical permittivity is from r²SCAN in VASP.", "check_against_measurements": {"summary": "Barriers for holes were compared with 18 photoemission values from three groups, mostly of simple oxides on GaN. A change of insulator within one group's values was 0.63 eV off, against 1.03 eV for predicting no change, but among the metal oxides alone it was hardly better than predicting no change. Barriers for electrons failed the same check (1.6 eV off, no better than no change), and oxynitrides, the interface's own dipole and the other properties are unchecked.", "properties": {"barrier for holes": {"bar": "missed, with an error in a change of 0.63 eV, where 0.5 was allowed and predicting no change gives 1.03", "least_change_taken_as_resolved": "0.65 eV"}}, "failed": {"barrier for electrons": "an error in a change of 1.63 eV, against a bar of 0.50 and 1.60 for predicting no change"}}, "known_limit": "Against 12 measured cases on GaN and SiC, ten of this method's conduction edges were within about 0.8 eV, as often high as low. MgO's was about 3 eV too low, and that of an oxide of Al and Ti 1.5 eV too high. So a change in the barrier for electrons between insulators was no better than predicting none.", "caveats": ["By our own rule, a cell is partly crystallised if its cations' strongest Bragg peak is over half a perfect crystal's. Glassy ones have 0.15 to 0.4 of it, and some lie between.", "The hybrid's gaps of these glasses can miss those of real films by about 2 eV either way. Silica's is 9.9 eV against a measured 8.9 (Afanas'ev and Stesmans, 2000), and MgO's barriers on GaN are 2.3 eV for holes and 0.1 for electrons, against a measured 1.2 and 2.8 (Supardan and colleagues, 2019)."], "quench_ps": 13.8, "partly_crystallised": false, "density_g_cm3": 4.934, "optical_permittivity_zz": 3.382, "gap_ev": {"r2scan": 3.062, "hse06": 4.192, "dielectric_dependent_pbe0": 5.386, "dielectric_dependent_pbe0_with_vibrations": 5.207}, "cations": {"Ga": {"anions_around": 4.108, "median_bond_angstrom": 1.854}, "La": {"anions_around": 6.778, "median_bond_angstrom": 2.516}}, "largest_force_left_ev_angstrom": 0.068, "structure_from_learned_potential": {"lattice_angstrom": [[11.871, 0.0, 0.0], [0.0, 11.871, 0.0], [0.0, 0.0, 11.871]], "sites_fractional": [["O", 0.6176, 0.6013, 0.6106], ["O", 0.2072, 0.1268, 0.3235], ["O", 0.1909, 0.8566, 0.808], ["O", 0.2293, 0.2604, 0.7749], ["Ga", 0.2354, 0.178, 0.6512], ["Ga", 0.7943, 0.8779, 0.5854], ["Ga", 0.7809, 0.7245, 0.9825], ["Ga", 0.6656, 0.5477, 0.2075], ["O", 0.9902, 0.6388, 0.4374], ["La", 0.837, 0.2826, 0.5036], ["O", 0.87, 0.4031, 0.0203], ["Ga", 0.2702, 0.8054, 0.931], ["La", 0.3348, 0.8321, 0.6379], ["O", 0.1105, 0.0735, 0.6819], ["Ga", 0.9609, 0.4652, 0.6753], ["Ga", 0.9594, 0.0721, 0.6312], ["Ga", 0.9455, 0.5113, 0.9391], ["O", 0.4275, 0.4363, 0.7337], ["O", 0.0198, 0.3748, 0.5639], ["Ga", 0.6661, 0.4657, 0.6581], ["O", 0.0668, 0.5615, 0.0266], ["Ga", 0.3503, 0.0409, 0.9335], ["O", 0.1386, 0.7922, 0.5873], ["Ga", 0.0157, 0.905, 0.1983], ["O", 0.7723, 0.0016, 0.2746], ["O", 0.9595, 0.9105, 0.3453], ["Ga", 0.6133, 0.2792, 0.2499], ["La", 0.1415, 0.9577, 0.444], ["O", 0.6709, 0.2346, 0.3855], ["O", 0.8152, 0.4297, 0.6384], ["O", 0.489, 0.3265, 0.1595], ["O", 0.3917, 0.8934, 0.9662], ["O", 0.4504, 0.471, 0.9527], ["Ga", 0.8606, 0.0233, 0.3954], ["O", 0.7471, 0.0113, 0.5132], ["O", 0.1589, 0.6547, 0.2502], ["O", 0.1904, 0.7482, 0.0529], ["O", 0.2076, 0.5403, 0.5465], ["O", 0.295, 0.0763, 0.5492], ["Ga", 0.437, 0.8323, 0.3656], ["Ga", 0.5513, 0.2525, 0.4907], ["Ga", 0.9089, 0.0052, 0.9778], ["O", 0.6941, 0.616, 0.3421], ["La", 0.5145, 0.7512, 0.0634], ["O", 0.5447, 0.2367, 0.9177], ["O", 0.9586, 0.1159, 0.4729], ["O", 0.952, 0.7744, 0.1463], ["O", 0.4464, 0.2238, 0.3856], ["Ga", 0.3568, 0.5515, 0.8131], ["O", 0.1956, 0.0442, 0.9526], ["Ga", 0.1563, 0.4032, 0.4975], ["Ga", 0.872, 0.3902, 0.1974], ["La", 0.1642, 0.1442, 0.1347], ["O", 0.93, 0.5431, 0.2162], ["O", 0.8804, 0.3936, 0.3589], ["O", 0.9808, 0.9695, 0.8453], ["O", 0.6024, 0.1422, 0.1642], ["O", 0.5262, 0.9205, 0.623], ["Ga", 0.7001, 0.8882, 0.8442], ["Ga", 0.2218, 0.5778, 0.0056], ["O", 0.2838, 0.4973, 0.1274], ["Ga", 0.308, 0.1783, 0.4252], ["O", 0.7313, 0.6614, 0.1144], ["Ga", 0.5167, 0.0427, 0.7211], ["O", 0.5665, 0.1374, 0.598], ["O", 0.4935, 0.7224, 0.4585], ["O", 0.2502, 0.2869, 0.5286], ["O", 0.341, 0.6629, 0.9316], ["Ga", 0.1281, 0.0061, 0.8239], ["O", 0.7859, 0.8321, 0.7298], ["O", 0.8864, 0.6493, 0.8998], ["O", 0.1652, 0.9117, 0.2362], ["Ga", 0.5099, 0.3747, 0.8497], ["Ga", 0.0975, 0.6494, 0.5468], ["O", 0.3663, 0.1306, 0.0582], ["O", 0.533, 0.9667, 0.3684], ["Ga", 0.6228, 0.0056, 0.2385], ["O", 0.0075, 0.6105, 0.6744], ["O", 0.7455, 0.7869, 0.4743], ["O", 0.3599, 0.6569, 0.697], ["O", 0.86, 0.1723, 0.6851], ["Ga", 0.1448, 0.3539, 0.8564], ["Ga", 0.9807, 0.5093, 0.3634], ["La", 0.9894, 0.7851, 0.7529], ["Ga", 0.4982, 0.2039, 0.061], ["Ga", 0.5901, 0.0033, 0.5076], ["Ga", 0.2415, 0.5205, 0.2815], ["O", 0.8609, 0.1538, 0.9597], ["O", 0.3636, 0.4984, 0.3622], ["O", 0.123, 0.4361, 0.3453], ["La", 0.7881, 0.783, 0.2734], ["Ga", 0.2393, 0.7824, 0.1996], ["O", 0.639, 0.0274, 0.8181], ["O", 0.9455, 0.9204, 0.5978], ["Ga", 0.6402, 0.6736, 0.4784], ["O", 0.0997, 0.2753, 0.9837], ["O", 0.2219, 0.4892, 0.8738], ["O", 0.6433, 0.7601, 0.9106], ["O", 0.3778, 0.0551, 0.7815], ["O", 0.8045, 0.8889, 0.9702], ["Ga", 0.0312, 0.6429, 0.1535], ["La", 0.4169, 0.5291, 0.5421], ["O", 0.3891, 0.79, 0.2238], ["O", 0.6201, 0.8655, 0.1772], ["O", 0.5824, 0.3873, 0.5496], ["Ga", 0.4355, 0.462, 0.106], ["O", 0.9979, 0.4179, 0.8212], ["O", 0.6545, 0.395, 0.7954], ["Ga", 0.9498, 0.2662, 0.0221], ["La", 0.7357, 0.2137, 0.8231], ["O", 0.7098, 0.3975, 0.1979], ["O", 0.5226, 0.5739, 0.161], ["O", 1.0, 0.0212, 0.1009], ["O", 0.3081, 0.8637, 0.442], ["O", 0.9583, 0.2618, 0.1755]]}, "structure_after_r2scan": {"lattice_angstrom": [[12.12, -0.147, -0.123], [-0.147, 11.642, 0.442], [-0.123, 0.442, 11.788]], "sites_fractional": [["O", 0.6242, 0.6113, 0.615], ["O", 0.2127, 0.1387, 0.3257], ["O", 0.1839, 0.8599, 0.8067], ["O", 0.1742, 0.2083, 0.7869], ["Ga", 0.2317, 0.1683, 0.6529], ["Ga", 0.7888, 0.8774, 0.5834], ["Ga", 0.7783, 0.7188, 0.9807], ["Ga", 0.6574, 0.5512, 0.2136], ["O", 0.0016, 0.6537, 0.4177], ["La", 0.8437, 0.2835, 0.4907], ["O", 0.876, 0.3957, 0.0275], ["Ga", 0.2537, 0.7944, 0.9345], ["La", 0.33, 0.8429, 0.6475], ["O", 0.1114, 0.0527, 0.6593], ["Ga", 0.9549, 0.4594, 0.6736], ["Ga", 0.9591, 0.0676, 0.6298], ["Ga", 0.9458, 0.5074, 0.9393], ["O", 0.4165, 0.4281, 0.7375], ["O", 0.0196, 0.3723, 0.5714], ["Ga", 0.6716, 0.4695, 0.6508], ["O", 0.075, 0.5764, 0.999], ["Ga", 0.3559, 0.0299, 0.9292], ["O", 0.1361, 0.795, 0.5893], ["Ga", 0.0214, 0.9131, 0.1986], ["O", 0.7783, 0.9949, 0.2727], ["O", 0.9674, 0.9197, 0.3439], ["Ga", 0.6198, 0.2782, 0.2437], ["La", 0.1401, 0.9634, 0.4495], ["O", 0.6677, 0.2445, 0.3887], ["O", 0.8116, 0.4115, 0.6404], ["O", 0.4927, 0.317, 0.1516], ["O", 0.3874, 0.8747, 0.9495], ["O", 0.4539, 0.4761, 0.9475], ["Ga", 0.8669, 0.0267, 0.3893], ["O", 0.7466, 0.0178, 0.5072], ["O", 0.1761, 0.6492, 0.2368], ["O", 0.1684, 0.7857, 0.0604], ["O", 0.2019, 0.5467, 0.5533], ["O", 0.3003, 0.0755, 0.5551], ["Ga", 0.4329, 0.8442, 0.3689], ["Ga", 0.5509, 0.2699, 0.4868], ["Ga", 0.9138, 0.0044, 0.9711], ["O", 0.6888, 0.6154, 0.3462], ["La", 0.515, 0.7611, 0.0684], ["O", 0.5501, 0.2346, 0.9144], ["O", 0.959, 0.1212, 0.4681], ["O", 0.9596, 0.7817, 0.1488], ["O", 0.4444, 0.234, 0.3879], ["Ga", 0.353, 0.541, 0.8221], ["O", 0.2069, 0.0327, 0.9545], ["Ga", 0.1535, 0.4074, 0.5069], ["Ga", 0.8669, 0.4026, 0.1954], ["La", 0.1941, 0.1261, 0.1325], ["O", 0.9589, 0.5462, 0.19], ["O", 0.8769, 0.4246, 0.356], ["O", 0.9851, 0.9799, 0.8396], ["O", 0.6147, 0.1417, 0.1651], ["O", 0.522, 0.9288, 0.6251], ["Ga", 0.7014, 0.8918, 0.8418], ["Ga", 0.2152, 0.5256, 0.0038], ["O", 0.2844, 0.4629, 0.1345], ["Ga", 0.3094, 0.1891, 0.431], ["O", 0.736, 0.6605, 0.1208], ["Ga", 0.5175, 0.0508, 0.719], ["O", 0.576, 0.1482, 0.5973], ["O", 0.4932, 0.7227, 0.4531], ["O", 0.2489, 0.2892, 0.5392], ["O", 0.3069, 0.6445, 0.9433], ["Ga", 0.1304, 0.0204, 0.8226], ["O", 0.7841, 0.8367, 0.7326], ["O", 0.8822, 0.6478, 0.9017], ["O", 0.1687, 0.9229, 0.2417], ["Ga", 0.5159, 0.3786, 0.8482], ["Ga", 0.0922, 0.6545, 0.5439], ["O", 0.3846, 0.1067, 0.058], ["O", 0.5365, 0.9744, 0.3694], ["Ga", 0.6311, 0.999, 0.2428], ["O", 0.9935, 0.6117, 0.6651], ["O", 0.7487, 0.789, 0.47], ["O", 0.3588, 0.6597, 0.7105], ["O", 0.8644, 0.1662, 0.6813], ["Ga", 0.1232, 0.3244, 0.865], ["Ga", 0.9955, 0.5248, 0.344], ["La", 0.9919, 0.7864, 0.7519], ["Ga", 0.5085, 0.195, 0.0583], ["Ga", 0.5928, 0.0163, 0.508], ["Ga", 0.247, 0.5114, 0.2824], ["O", 0.8578, 0.1527, 0.9596], ["O", 0.3599, 0.4921, 0.3761], ["O", 0.1239, 0.4352, 0.3509], ["La", 0.8029, 0.7779, 0.275], ["Ga", 0.2417, 0.7954, 0.2012], ["O", 0.6379, 0.0323, 0.8184], ["O", 0.9391, 0.9157, 0.5914], ["Ga", 0.6371, 0.6796, 0.4735], ["O", 0.0869, 0.2642, 0.0103], ["O", 0.2276, 0.4419, 0.8794], ["O", 0.6404, 0.761, 0.9153], ["O", 0.3817, 0.0688, 0.7777], ["O", 0.8093, 0.8862, 0.9663], ["Ga", 0.0542, 0.6644, 0.1249], ["La", 0.4126, 0.5397, 0.5502], ["O", 0.3885, 0.8124, 0.222], ["O", 0.6237, 0.8613, 0.182], ["O", 0.5732, 0.4032, 0.5489], ["Ga", 0.4366, 0.4566, 0.103], ["O", 0.9935, 0.4119, 0.8249], ["O", 0.656, 0.4038, 0.7955], ["Ga", 0.9388, 0.2441, 0.0557], ["La", 0.7442, 0.2209, 0.8124], ["O", 0.7068, 0.4065, 0.1929], ["O", 0.5149, 0.5723, 0.1625], ["O", 0.0055, 0.0342, 0.0938], ["O", 0.309, 0.8663, 0.4476], ["O", 0.9131, 0.2516, 0.2053]]}, "run_times": ["r²SCAN and HSE06 on the channel's crystal in our DFT code (4 atoms): 11 s on 16 vCPUs (Intel Xeon).", "melt, quench and vibrations of the glass with PET-MAD, 6 runs (115 atoms): 2,805 to 3,115 s each on 4 vCPUs (AMD EPYC).", "r²SCAN relaxation of the glass in our DFT code, 6 runs (115 atoms): 160 to 260 s each on 16 vCPUs (AMD EPYC, Intel Xeon).", "levels of the glass in our DFT code, once with HSE06 and twice with dielectric-dependent PBE0, 6 runs (115 atoms): 448 to 508 s each on 16 vCPUs (AMD EPYC).", "melt and quench of the insulator on the channel with PET-MAD, 10 runs (302 atoms): 1,049 to 3,264 s each on 16 vCPUs (AMD EPYC, Intel Xeon).", "r²SCAN relaxation of the stack in our DFT code, 10 runs (392 atoms): 477 to 1,492 s each on 16 vCPUs (AMD EPYC, Intel Xeon)."]}